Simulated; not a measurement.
{"formula": "GeSi", "crystal": "ordered SiGe", "space_group": "F-43m", "property": "how much a point defect lowers the lattice thermal conductivity", "of": {"defect": "Ca on Ge's site", "site": "4a (0, 0, 0)", "charge": -1, "unpaired_electrons": 1, "masses_amu": {"Ca": 40.1, "Ge": 72.6}, "1e20_per_cm3_as_percent_of_the_atoms": 0.21}, "method": {"programs": "VASP 6.6.1, with our own scripts for the relaxations and force constants", "steps": ["The defect's spin and starting structure were taken from a separate search of ours in VASP, among several structures. By that search's energies in r²SCAN, set against HSE06's band edges, this is its stable charge for Fermi levels from 0.4 to 0.69 eV above the valence-band top, in a gap of 1.09 eV.", "The aim was to relax it in r²SCAN in supercells of 64 and 216 sites, and in HSE06 and PBEsol in 64, in a uniform background charge, and to take its force constants from moving the nearby atoms by ±0.02 Å, for its scattering of phonons. The runs have a cutoff of 420 eV and one k-point, away from Γ, but for r²SCAN's relaxation in the small supercell, which has 4 symmetric ones."], "sites_in_the_supercells": {"small": 64, "large": 216}}, "no_result": "Relaxed in r²SCAN, in the small supercell with 4 symmetric k-points, its highest filled level reaches the lowest empty one of that spin. Its vibrations would then mix those levels, which force constants don't describe.", "structure": {"host": {"cell_in_Å": {"r²SCAN": {"a": 5.553}, "HSE06": {"a": 5.546}, "PBEsol": {"a": 5.56}}, "sites_in_r²SCAN": [["Ge", "4a", 0.0, 0.0, 0.0], ["Si", "4c", 0.25, 0.25, 0.25]], "starting_structure": "a calculated one from the Materials Project"}}, "notes": ["VASP prints its BRMIX warning once in a charged cell's first, rough run, since that starts from neutral atoms' density. That one is harmless."], "run_times": ["r²SCAN relaxation in VASP (64 atoms): 1,054 s on 32 vCPUs (AMD EPYC)."]}